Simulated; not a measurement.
{"formula": "La2AuAl2", "space_group": "C2/m", "property": "Mössbauer parameters", "of": {"nucleus": "197Au"}, "method": {"name": "r²SCAN", "program": "dft", "known_error": "Those of linear gold(I) were 11 to 38% too small, and those of square-planar gold(III) up to 1.9 mm/s off, most of all where the measured one is near zero."}, "notes": ["Spin–orbit coupling is left out, which can move the gradients at and beside Au. In our tests it moved some heavy elements' by next to nothing, and Bi's in Bi₂Se₃ by over half.", "The line was fitted to shifts from −1.47 to +2.45 mm/s, so one outside that range may be further off."], "structure": {"cell": {"a": 11.041, "b": 4.71, "c": 11.217, "beta": 118.29}, "sites": [["La", "4i", 0.0793, 0, 0.3883], ["La", "4i", 0.3167, 0, 0.8258], ["Au", "4i", 0.3805, 0, 0.1503], ["Al", "4i", 0.0913, 0, 0.9482], ["Al", "4i", 0.3774, 0, 0.3875]], "relaxed_in": "r²SCAN", "starting_structure": "a calculated one from the Alexandria database"}, "values": {"sites": {"Au": {"isomer_shift_mm_per_s": null, "quadrupole_splitting_mm_per_s": 1.58, "Vzz_1e21_V_per_m2": 14.5, "asymmetry": 0.42, "Vzz_axis": "towards a neighbouring Al"}}}, "ground_state": {"method": "r²SCAN", "program": "dft", "energy_above_hull_meV_per_atom": 55, "magnetic_order": "none"}, "notes_on_the_results": {"notes": ["The parameters are for atoms at rest. Velocities are for the γ ray of 77.3 keV. The splitting has the sign of eQVzz, for the ground level's tabulated quadrupole moment Q of +547 mb (Stone, IAEA, INDC(NDS)-0833, 2021).", "At Au the isomer shift comes out as +4.69 mm/s.", "By Löwdin's projections in the DFT code, Au's d orbitals hold 9.54 electrons, and dxy + dx²−y² − (dxz + dyz)/2 − dz² is −0.02, with z along the axis of Vzz. These counts move charge from anions to cations, so they compare only between sites with like neighbours, and to about 0.03 electron. A positive imbalance makes Vzz more positive, but uneven p orbitals, which aren't counted, often outweigh it.", "The isomer shift is against a source in Pt, from the density at the nucleus by a straight line that is fitted to the measured shifts of 12 sites. It misses those by nearly a fifth of their range, so the shift isn't given as a value."]}, "run_times": {"this_property": ["r²SCAN single point with electric field gradients (10 atoms, 1,620 k-points): 2.0 min on 16 vCPUs (Intel Xeon).", "r²SCAN single point with electric field gradients on a coarser k-mesh as a check (10 atoms, 882 k-points): 1.7 min on 4 vCPUs (AMD EPYC).", "r²SCAN single point (10 atoms, 450 k-points): 18 s on 16 vCPUs (AMD EPYC).", "Together these used 43 vCPU-minutes."]}}